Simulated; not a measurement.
{"formula": "CrCoP2", "space_group": "P2_1/m", "property": "electric field gradients and quadrupole couplings", "method": {"name": "r²SCAN", "program": "dft", "known_error": "In our tests on 74 crystals, none a known magnet or with a U, 83 quadrupole couplings lay typically 10% from the measured ones, but small ones can be far off, and in four salts with nearly degenerate d orbitals Fe's Mössbauer splittings were mostly 1.6 to 3 times too large."}, "notes": ["The gradients are for atoms at rest. Vzz is the tensor's principal value of largest size. A coupling is the size of eQVzz/h, for the isotope's tabulated quadrupole moment Q (Stone, IAEA, INDC(NDS)-0833, 2021). A site's number counts its element's sites in the structure's order.", "The gradients are those of the magnetic state, whose order, uneven filling of the orbitals or slight distortion can give a site a gradient or an asymmetry that the structure's symmetry forbids. Where it makes a site's atoms differ, the largest is given. An NQR line leaves out the hyperfine field of that order, which would split it.", "The remaining notes are on the crystal's structure and ground state.", "r²SCAN puts the magnetic metals Cr, Fe and Co too low in energy beside many of their compounds, so one that has been made can seem unstable, most of all where that element is among its competing phases.", "r²SCAN can give a metal moments that are too large, or that the real one lacks, and can choose the wrong order."], "caution": "Some of these results are doubtful; see the notes after them.", "values": {"sites": {"Cr": {"Vzz_1e21_V_per_m2": -2.28, "asymmetry": 0.18, "isotope": "53Cr", "quadrupole_coupling_size_MHz": 8.28, "highest_NQR_line_MHz": 4.16}, "Co": {"Vzz_1e21_V_per_m2": 1.17, "asymmetry": 0.15, "Vzz_axis": "at 57° to its shortest bond (to P)", "isotope": "59Co", "quadrupole_coupling_size_MHz": 11.9, "highest_NQR_line_MHz": 2.54}, "P1": {"Vzz_1e21_V_per_m2": 3.45, "asymmetry": 0.25}, "P2": {"Vzz_1e21_V_per_m2": 2.38, "asymmetry": 0.45}}}, "structure": {"cell": {"a": 5.099, "b": 3.435, "c": 5.904, "beta": 89.89}, "sites": [["Cr", "2e", 0.002, 0.25, 0.219], ["Co", "2e", 0.5046, 0.25, 0.2636], ["P", "2e", 0.2489, 0.25, 0.5827], ["P", "2e", 0.6944, 0.25, 0.9144]], "relaxed_in": "r²SCAN", "starting_structure": "a calculated one from the Open Quantum Materials Database"}, "ground_state": {"method": "r²SCAN", "program": "dft", "energy_above_hull_meV_per_atom": 58, "magnetic_order": "antiferromagnetic"}, "notes_on_the_results": {"notes": ["By Löwdin's projections, Co's d orbitals hold 7.94 electrons, and dxy + dx²−y² − (dxz + dyz)/2 − dz² is +0.11, with z along the axis of Vzz. These counts move charge from anions to cations, so they compare only between sites with like neighbours, and to about 0.03 electron. A positive imbalance makes Vzz more positive, but uneven p orbitals, which aren't counted, often outweigh it.", "At Cr, P1 and P2, a coarser mesh of k-points may change the gradient by up to a quarter, or by 0.04 × 10²¹ V/m² where it is small.", "The remaining notes are on the crystal's structure and ground state.", "Another structure of this formula, one built by analogy with a form of MnCoP₂, in space group Pmc2_1, lies 25 meV per atom below the crystal."]}, "run_times": {"this_property": ["r²SCAN single point with electric field gradients, 2 runs (16 atoms, spin-polarised): 58 s (420 k-points) and 1.9 min (900 k-points) on 16 vCPUs (Intel Xeon).", "r²SCAN single point (16 atoms, 420 k-points, spin-polarised): 77 s on 16 vCPUs (Intel Xeon).", "Together these used 66 vCPU-minutes."]}}